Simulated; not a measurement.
{"formula": "Na2RhNpSe4", "space_group": "P2/m", "property": "effective masses", "method": {"name": "r²SCAN without spin–orbit coupling or phonons, as the bare bands' conductivity masses, averaged over each edge's carriers at 300 K", "program": "The DFT code and BoltzTraP2 26.3.1"}, "notes": ["A carrier's mass is the harmonic mean over directions.", "The distance to the next band is the least at one k-point, among the states within 0.1 eV of the edge.", "The moments are held in their order, which a real crystal may have lost at 300 K. Another order, even of nearly the same energy, can halve or double a heavy mass.", "In reality an actinide's 5f bands are much changed by spin–orbit coupling and by correlation, which are left out, so the figures for any edge that is made of them are only a rough guide.", "The remaining notes are on the crystal's structure and ground state.", "A partly filled 5f shell has several states in r²SCAN, and a calculation can end in one that is up to 0.1 eV per atom above the lowest, with another gap and another ranking of the magnetic orders.", "The ground state's moments on neptunium are the spins alone, without the orbital moments that spin–orbit coupling brings. The real moments on neptunium, and their order, may be quite different, or they may vanish.", "r²SCAN puts the filled 5f levels of neptunium too high and the empty ones too low, so the real gap may be much wider than r²SCAN's.", "With spin–orbit coupling a gap in r²SCAN is usually too narrow, so it needn't be nearer the real one than the gap without.", "r²SCAN can choose the wrong magnetic order, or give one to a crystal that really has none."], "caution": "Some of these results are doubtful; see the notes after them.", "structure": {"cell": {"a": 6.571, "b": 4.008, "c": 7.429, "beta": 108.18}, "sites": [["Na", "1a", 0, 0, 0], ["Na", "1e", 0.5, 0.5, 0], ["Rh", "1f", 0, 0.5, 0.5], ["Np", "1g", 0.5, 0, 0.5], ["Se", "2m", 0.2029, 0, 0.7056], ["Se", "2n", 0.2311, 0.5, 0.2667]], "relaxed_in": "r²SCAN", "starting_structure": "a calculated one from the Alexandria database"}, "values": {"electron_mass_mₑ": 0.68, "electron_masses_by_direction_mₑ": {"along b": 0.47, "at 8° from a": 0.78, "at 8° from the normal to the ab plane": 1.0}, "electron_density_of_states_mass_mₑ": 1.1, "effective_density_of_conduction_states_at_300_K_per_cm3": 2.9e+19, "distance_to_the_next_conduction_band_of_its_spin_eV": 0.01, "hole_mass_mₑ": 3.2, "hole_masses_by_direction_mₑ": {"at 8° from the normal to the bc plane": 1.6, "along b": 6.2, "at 8° from c": 6.3}, "hole_density_of_states_mass_mₑ": 5.4, "effective_density_of_valence_states_at_300_K_per_cm3": 3.1e+20, "distance_to_the_next_valence_band_of_its_spin_eV": 0.24}, "ground_state": {"method": "r²SCAN", "program": "dft", "energy_above_hull_meV_per_atom": 98, "magnetic_order": "antiferromagnetic"}, "notes_on_the_results": {"notes": ["Spin–orbit coupling, which is left out, takes much of r²SCAN's gap, so the real masses may be far from these, and even several times lighter.", "The gap of these bands, 0.15 eV, is well under HSE06's, 0.72, so their edges may be other states than the real ones, or have other shapes.", "The magnetic cell is twice as large as the crystal's primitive cell. That folds the bands, so the next band can be the same one, brought from another wavevector."], "on_the_method": {"known_error": "We have no test on magnets or on bands as narrow as its holes', whose masses depend strongly on the functional, and whose real carriers often hop as small polarons."}}, "run_times": {"this_property": ["r²SCAN single point with band energies, 7 runs (16 atoms, 288 k-points, spin-polarised): from 69 s (bands at 31 k-points) to 1.9 min (bands at 320 k-points) on 16 vCPUs (AMD EPYC), summing to 11 min.", "BoltzTraP2, band interpolation and Boltzmann transport (16 atoms, 12 bands, 584 irreducible k-points): 27 s on 4 vCPUs (AMD EPYC).", "Together these used 3.0 vCPU-hours."]}}